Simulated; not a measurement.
{"material": "La₂Sn₅ on AlSb(001)", "family": "metallic compounds on III–V and II–VI semiconductors", "design": {"semiconductor": "AlSb", "face": "(001)", "contact": "La2Sn5"}, "name": "La₂Sn₅ on AlSb(001)", "semiconductor": "AlSb", "semiconductor_face": "(001)", "contact": "La2Sn5", "contact_structure": "relaxed from COD 1563209", "contact_space_group": "Cmmm", "spin": "none, so any magnetic order is left out", "terminating_element": null, "segregated_element": null, "method": "Periodic cells of alternating semiconductor and contact, each with two interfaces and its own orientation of the contact, which takes the strain. The learned potential PET-MAD chose each cell's endings and arrangement. Our DFT code then relaxed all but the semiconductor's middle in r²SCAN (PAW, 480 eV). A barrier joins r²SCAN's Fermi level to the bulk's HSE06 band edges through the electrostatic potential in that middle, with spin–orbit coupling in the valence edge. It and the interface energy are means of the cell's two interfaces. The interface energy is against the bulk semiconductor and the strained contact, whose strain energy is the learned potential's, at the chemical potentials given, which are in the middle of any range that is left free, and against the pure element for any added atoms. That with no reservoir has each cell at the potentials that favour it least, of those that the two crystals allow. A relaxation has settled once its forces are under 0.12 eV/Å and the next step promises under 0.03 eV, or once they are under 0.35 eV/Å and two steps have gained under 0.03 eV.", "check_against_measurements": {"summary": "This method failed its comparison with measurements on such contacts. Against 47 published barriers of cleanly laid contacts on III–V crystals, nearly all pure metals and two on an antimony-covered face, it was 0.30 eV off (root mean square), and 0.19 eV too low on average. The difference between two contacts on one crystal was 0.22 eV off, which is worse than the 0.17 eV of predicting none, though the difference between two semiconductors under one metal did beat that. These compounds, the ordered alloys and interface energies are unchecked. So these values are this method's, and aren't known to be a real contact's.", "properties": {}}, "notes": ["every interface is clean and at 0 K; the search lets the outer 3 to 4 Å of each crystal mix, which for a reactive metal can take up most or all of the contact, as that may be only 11 Å thick", "the search is short and can miss the lowest arrangement, and the barriers have no image lowering or band bending", "the k-mesh is shifted to leave out the zone's centre, so states at a band's very edge aren't sampled; a negative barrier means that the Fermi level lies in the band, and its size is rough", "VASP supplied the band edges' small steps from the k-mesh to the true extrema, and the spin–orbit shift"], "caution": "Some of these results are doubtful; see the notes after them.", "electron_barrier_eV": 0.65, "hole_barrier_eV": 0.92, "hse06_band_gap_eV": 1.57, "interface_energy_J_per_m2": -0.04, "interface_energy_with_no_reservoir_J_per_m2": 0.61, "values_are": "means over the cells", "cells_without_a_result": 0, "barrier_standard_error_eV": 0.14, "barrier_standard_error_is": "from the 0.14 eV by which such a contact's cells usually scatter", "chemical_potentials_against_the_elements_eV": {"Al": -0.27, "Sb": -0.27, "La": -1.29, "Sn": -0.51}, "cells": [{"contact_face": "(010)", "contact_strains_percent": [5.3, 3.7], "area_angstrom2": 95.5, "formula": "Al35La21Sb40Sn40", "electron_barrier_eV": 0.65, "hole_barrier_eV": 0.92, "interface_energy_J_per_m2": -0.04, "rough_electron_barriers_at_the_semiconductors_upper_and_lower_faces_from_the_field_in_its_middle_eV": [0.55, 0.75], "k_mesh": [4, 4, 1], "largest_force_eV_per_angstrom": 0.051, "relaxation_settled": true, "thickest_mixed_layer_angstrom": 0.0, "contact_atoms": 61, "contact_atoms_over_3.6_angstrom_from_the_semiconductors": 50, "structure_from_the_learned_potential": {"lattice_angstrom": [[4.37, 8.74, 0.0], [-8.74, 4.37, 0.0], [-3.282, 2.262, 42.274]], "species": ["Sn", "Sn", "Sn", "Sn", "Sn", "Sn", "Sn", "Sn", "La", "Sn", "Sn", "La", "La", "La", "Sb", "Sb", "Sb", "Sb", "Sb", "Al", "Al", "Al", "Al", "Al", "Sb", "Sb", "Sb", "Sb", "Sb", "Al", "Al", "Al", "Al", "Al", "Sb", "Sb", "Sb", "Sb", "Sb", "Al", "Al", "Al", "Al", "Al", "Sb", "Sb", "Sb", "Sb", "Sb", "Al", "Al", "Al", "Al", "Al", "Sb", "Sb", "Sb", "Sb", "Sb", "Al", "Al", "Al", "Al", "Al", "Sb", "Sb", "Sb", "Sb", "Sb", "Al", "Al", "Al", "Al", "Al", "Sb", "Sb", "Sb", "Sb", "Sb", "Al", "Al", "Al", "Al", "Al", "Sb", "Sb", "Sb", "Sb", "Sb", "La", "La", "La", "La", "La", "Sn", "Sn", "Sn", "Sn", "Sn", "Sn", "Sn", "Sn", "Sn", "Sn", "La", "La", "La", "La", "Sn", "Sn", "Sn", "Sn", "Sn", "Sn", "Sn", "Sn", "Sn", "Sn", "Sn", "Sn", "La", "La", "La", "La", "Sn", "Sn", "Sn", "Sn", "Sn", "Sn", "Sn", "Sn", "La", "La", "La", "La"], "cartesian_positions_angstrom": [[-0.474, 4.369, -14.165], [0.464, 8.751, -14.156], [-6.037, 6.502, -14.193], [-2.728, 10.987, -14.205], [-2.268, 6.99, -14.123], [2.27, 6.124, -14.123], [-4.326, 4.025, -14.181], [-0.029, 0.364, -14.183], [-2.186, 2.189, -12.325], [-1.04, 10.909, -11.788], [1.034, 2.198, -11.765], [-0.001, 6.559, -11.652], [-4.268, 6.445, -11.425], [-4.477, 11.042, -11.429], [-2.214, 8.699, -10.167], [2.215, 4.421, -10.163], [-6.554, 4.369, -10.083], [-2.128, 4.459, -10.067], [2.128, 8.661, -10.069], [-4.289, 4.37, -8.481], [4.292, 8.741, -8.483], [-4.368, 8.74, -8.489], [-0.032, 8.724, -8.494], [0.032, 4.388, -8.494], [-4.378, 2.182, -6.971], [-4.372, 6.558, -6.956], [-4.366, 10.923, -6.956], [0.008, 2.189, -6.972], [0.0, 6.556, -6.942], [2.185, 6.555, -5.408], [-2.185, 2.185, -5.408], [-2.185, 6.555, -5.408], [-2.185, 10.925, -5.408], [-6.555, 6.555, -5.408], [2.185, 8.74, -3.863], [-2.185, 4.37, -3.863], [-2.185, 8.74, -3.863], [-6.555, 4.37, -3.863], [2.185, 4.37, -3.863], [-4.37, 8.74, -2.318], [0.0, 0.0, -2.318], [0.0, 4.37, -2.318], [0.0, 8.74, -2.318], [-4.37, 4.37, -2.318], [-4.37, 10.925, -0.772], [0.0, 2.185, -0.772], [0.0, 6.555, -0.772], [-4.37, 2.185, -0.772], [-4.37, 6.555, -0.772], [-2.185, 6.555, 0.772], [-2.185, 10.925, 0.772], [-6.555, 6.555, 0.772], [2.185, 6.555, 0.772], [-2.185, 2.185, 0.772], [-2.185, 8.74, 2.318], [-6.555, 4.37, 2.318], [2.185, 4.37, 2.318], [2.185, 8.74, 2.318], [-2.185, 4.37, 2.318], [0.0, 4.37, 3.863], [0.0, 8.74, 3.863], [-4.37, 4.37, 3.863], [-4.37, 8.74, 3.863], [-4.37, 13.11, 3.863], [0.0, 6.555, 5.408], [-4.37, 2.185, 5.408], [-4.37, 6.555, 5.408], [-4.37, 10.925, 5.408], [0.0, 2.185, 5.408], [-6.556, 6.539, 6.944], [2.183, 6.543, 6.93], [-2.185, 2.191, 6.931], [-2.187, 6.564, 6.945], [-2.186, 10.921, 6.947], [2.189, 8.737, 8.446], [2.179, 4.36, 8.492], [-2.172, 4.374, 8.494], [-2.162, 8.742, 8.513], [-6.571, 4.36, 8.513], [-4.37, 8.772, 10.002], [-4.364, 4.336, 10.003], [0.055, 8.73, 10.017], [4.322, 8.749, 10.017], [0.005, 4.372, 10.037], [-4.367, 6.553, 11.647], [0.025, 10.891, 11.68], [-4.388, 10.954, 11.68], [-0.038, 2.171, 11.688], [0.05, 6.568, 11.692], [-6.57, 4.396, 12.809], [-2.162, 8.698, 12.817], [-2.222, 4.358, 12.828], [-6.508, 8.743, 12.835], [2.194, 8.738, 13.117], [0.005, 4.364, 15.115], [-2.174, 10.919, 15.114], [-4.45, 4.344, 15.527], [-4.282, 8.761, 15.537], [-6.57, 6.624, 15.55], [-2.135, 6.474, 15.556], [-0.111, 8.845, 15.592], [-4.223, 12.996, 15.586], [2.074, 6.421, 15.601], [-2.083, 2.318, 15.609], [-2.245, 11.036, 18.316], [2.255, 8.77, 18.074], [-4.311, 6.58, 18.188], [-0.074, 4.465, 18.317], [-1.084, 7.75, 18.248], [-5.443, 9.879, 18.235], [-3.284, 3.332, 18.252], [-7.633, 5.599, 18.237], [-3.239, 8.752, 20.475], [1.065, 6.709, 20.427], [-5.545, 4.524, 20.474], [-1.08, 2.189, 20.488], [0.094, 9.949, 20.397], [-4.427, 12.075, 20.624], [-2.237, 5.5, 20.648], [-6.484, 7.803, 20.409], [-2.065, 10.95, 22.649], [2.066, 8.815, 22.72], [-4.487, 6.684, 22.708], [0.127, 4.451, 22.665], [-1.119, 7.617, 23.24], [-5.433, 10.015, 23.24], [-3.244, 3.468, 23.134], [-7.669, 5.428, 23.134], [-0.028, 9.893, 25.406], [-4.335, 12.093, 25.26], [-2.204, 5.558, 25.267], [-6.544, 7.741, 25.402], [-3.282, 8.826, 25.765], [1.082, 6.627, 26.143], [-5.471, 4.44, 25.958], [-1.095, 2.272, 25.662]]}, "structure_relaxed_in_r2scan": {"lattice_angstrom": [[4.37, 8.74, 0.0], [-8.74, 4.37, 0.0], [-3.282, 2.224, 42.392]], "species": ["Sn", "Sn", "Sn", "Sn", "Sn", "Sn", "Sn", "Sn", "La", "Sn", "Sn", "La", "La", "La", "Sb", "Sb", "Sb", "Sb", "Sb", "Al", "Al", "Al", "Al", "Al", "Sb", "Sb", "Sb", "Sb", "Sb", "Al", "Al", "Al", "Al", "Al", "Sb", "Sb", "Sb", "Sb", "Sb", "Al", "Al", "Al", "Al", "Al", "Sb", "Sb", "Sb", "Sb", "Sb", "Al", "Al", "Al", "Al", "Al", "Sb", "Sb", "Sb", "Sb", "Sb", "Al", "Al", "Al", "Al", "Al", "Sb", "Sb", "Sb", "Sb", "Sb", "Al", "Al", "Al", "Al", "Al", "Sb", "Sb", "Sb", "Sb", "Sb", "Al", "Al", "Al", "Al", "Al", "Sb", "Sb", "Sb", "Sb", "Sb", "La", "La", "La", "La", "La", "Sn", "Sn", "Sn", "Sn", "Sn", "Sn", "Sn", "Sn", "Sn", "Sn", "La", "La", "La", "La", "Sn", "Sn", "Sn", "Sn", "Sn", "Sn", "Sn", "Sn", "Sn", "Sn", "Sn", "Sn", "La", "La", "La", "La", "Sn", "Sn", "Sn", "Sn", "Sn", "Sn", "Sn", "Sn", "La", "La", "La", "La"], "cartesian_positions_angstrom": [[-0.486, 4.42, -14.167], [0.506, 8.691, -14.174], [-6.107, 6.511, -14.222], [-2.61, 11.011, -14.235], [-2.197, 7.018, -14.131], [2.186, 6.07, -14.135], [-4.327, 4.092, -14.19], [-0.052, 0.282, -14.19], [-2.186, 2.19, -12.325], [-1.042, 10.939, -11.744], [1.037, 2.2, -11.748], [-0.002, 6.554, -11.584], [-4.214, 6.449, -11.517], [-4.529, 11.034, -11.542], [-2.245, 8.683, -10.143], [2.242, 4.433, -10.142], [-6.555, 4.381, -10.056], [-2.144, 4.439, -10.038], [2.146, 8.666, -10.047], [-4.308, 4.373, -8.478], [4.308, 8.736, -8.483], [-4.368, 8.737, -8.464], [-0.036, 8.742, -8.515], [0.036, 4.371, -8.508], [-4.379, 2.179, -6.962], [-4.376, 6.552, -6.929], [-4.365, 10.926, -6.933], [0.009, 2.189, -6.962], [-0.0, 6.558, -6.95], [2.185, 6.555, -5.408], [-2.185, 2.185, -5.408], [-2.185, 6.555, -5.408], [-2.185, 10.925, -5.408], [-6.555, 6.555, -5.408], [2.185, 8.74, -3.863], [-2.185, 4.37, -3.863], [-2.185, 8.74, -3.863], [-6.555, 4.37, -3.863], [2.185, 4.37, -3.863], [-4.37, 8.74, -2.318], [0.0, 0.0, -2.318], [0.0, 4.37, -2.318], [0.0, 8.74, -2.318], [-4.37, 4.37, -2.318], [-4.37, 10.925, -0.772], [0.0, 2.185, -0.772], [0.0, 6.555, -0.772], [-4.37, 2.185, -0.772], [-4.37, 6.555, -0.772], [-2.185, 6.555, 0.772], [-2.185, 10.925, 0.772], [-6.555, 6.555, 0.772], [2.185, 6.555, 0.772], [-2.185, 2.185, 0.772], [-2.185, 8.74, 2.318], [-6.555, 4.37, 2.318], [2.185, 4.37, 2.318], [2.185, 8.74, 2.318], [-2.185, 4.37, 2.318], [0.0, 4.37, 3.863], [0.0, 8.74, 3.863], [-4.37, 4.37, 3.863], [-4.37, 8.74, 3.863], [-4.37, 13.11, 3.863], [0.0, 6.555, 5.408], [-4.37, 2.185, 5.408], [-4.37, 6.555, 5.408], [-4.37, 10.925, 5.408], [0.0, 2.185, 5.408], [-6.554, 6.55, 6.951], [2.185, 6.55, 6.94], [-2.183, 2.192, 6.94], [-2.184, 6.563, 6.95], [-2.184, 10.927, 6.95], [2.192, 8.741, 8.456], [2.185, 4.368, 8.49], [-2.169, 4.375, 8.49], [-2.158, 8.746, 8.496], [-6.565, 4.367, 8.499], [-4.358, 8.774, 9.997], [-4.362, 4.34, 10.0], [0.048, 8.725, 10.018], [4.339, 8.759, 10.017], [0.009, 4.376, 10.039], [-4.356, 6.56, 11.618], [0.024, 10.897, 11.657], [-4.366, 10.956, 11.652], [-0.024, 2.185, 11.674], [0.051, 6.564, 11.677], [-6.57, 4.415, 12.86], [-2.144, 8.699, 12.878], [-2.235, 4.351, 12.89], [-6.479, 8.77, 12.892], [2.208, 8.749, 13.188], [0.015, 4.369, 15.129], [-2.157, 10.932, 15.133], [-4.429, 4.356, 15.562], [-4.292, 8.78, 15.574], [-6.564, 6.603, 15.567], [-2.112, 6.512, 15.591], [-0.104, 8.858, 15.611], [-4.208, 12.984, 15.614], [2.069, 6.422, 15.644], [-2.063, 2.348, 15.668], [-2.214, 11.004, 18.314], [2.228, 8.779, 18.076], [-4.327, 6.592, 18.168], [-0.043, 4.46, 18.317], [-1.082, 7.72, 18.275], [-5.442, 9.871, 18.28], [-3.286, 3.338, 18.301], [-7.655, 5.574, 18.252], [-3.297, 8.743, 20.497], [1.121, 6.694, 20.455], [-5.497, 4.524, 20.471], [-1.14, 2.189, 20.488], [0.106, 9.923, 20.446], [-4.453, 12.1, 20.515], [-2.233, 5.558, 20.554], [-6.487, 7.738, 20.454], [-2.124, 10.982, 22.662], [2.108, 8.788, 22.752], [-4.466, 6.638, 22.751], [0.076, 4.433, 22.67], [-1.095, 7.595, 23.269], [-5.461, 9.975, 23.235], [-3.27, 3.401, 23.152], [-7.658, 5.45, 23.205], [-0.038, 9.897, 25.43], [-4.363, 12.05, 25.256], [-2.239, 5.499, 25.254], [-6.548, 7.738, 25.444], [-3.29, 8.796, 25.778], [1.088, 6.62, 26.207], [-5.489, 4.433, 26.047], [-1.098, 2.257, 25.704]]}}], "notes_on_the_results": {"notes": ["in cell 1 the two interfaces together are rich in the semiconductor's anions, as the search could choose among a face's endings and add atoms; a real contact with fewer to draw on could have another barrier", "a negative interface energy may mean that the two crystals gain by reacting, or may come from where a free chemical potential was put in its range. The barrier is that of the arrangements found, and another search could give a different one", "the search could add or remove atoms at the chemical potentials given, as if from a reservoir, and the interface energy includes what that gained; had the two crystals been their only source, with pure elements left over, the same cells would give 0.61 J/m², or less if those elements reacted in turn"]}, "run_times": ["structure search with the learned potential PET-MAD (136 atoms): 637 s on 16 vCPUs (AMD EPYC).", "r²SCAN relaxation in our DFT code (136 atoms): 200 s on 16 vCPUs (AMD EPYC).", "r²SCAN single point in our DFT code (136 atoms): 293 s on 60 vCPUs (AMD EPYC)."]}